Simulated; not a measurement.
{"formula": "KHgAs", "space_group": "P6_3/mmc", "property": "optical response and colour of a metal", "method": {"name": "r²SCAN+rVV10", "program": "dft", "known_error": "In our tests on 21 metals, its reflectance near 633 nm missed the measured one by 4 percentage points in the median, but by 19 to 28 in copper, TiN and AuAl₂, and in an earlier test by 38 in VN."}, "notes": ["The spectrum is that of independent particles, without local fields or spin–orbit coupling. The free electrons' damping isn't calculated, but taken as 0.1 eV. The transitions between bands are smeared by 0.1 eV, and their lifetimes, which would smooth peaks and dips, are left out.", "A reflectance is a flat surface's at normal incidence, and the colour is that of its mirror reflection in daylight. They and ε are means over polarisations. The film is free-standing and has that mean ε, and the sunlight is AM1.5G. The sphere is far smaller than the wavelength, and a value for a range is a mean over photon energy. The dip is the lowest clear local minimum from 390 to 750 nm, and its place is only rough."], "caution": "Some of these results are doubtful; see the notes after them.", "structure": {"cell": {"a": 4.54, "c": 9.733}, "sites": [["K", "2a", 0, 0, 0], ["Hg", "2c", "1/3", "2/3", 0.25], ["As", "2d", "1/3", "2/3", 0.75]], "relaxed_in": "r²SCAN+rVV10", "starting_structure": "a measured one from the Crystallography Open Database"}, "values": {"unscreened_plasma_energy_of_free_electrons_eV": null, "polarisation_of_plasmon_and_onset": "none, as they are those of the mean ε", "lowest_plasmon_eV": null, "interband_onset_eV": null, "reflectance_percent": {"450 nm": 41, "550 nm": 31, "633 nm": 29, "650 nm": 29}, "permittivity_at_633_nm": {"ε1": 8.7, "ε2": 4.9}, "dip_in_reflectance": {"wavelength_nm": 720, "reflectance_percent": 28}, "interband_ε2": {"0.5 eV": 12, "0.75 eV": 8.4, "1 eV": 8.1, "1.25 eV": 7.2, "1.5 eV": 5.8, "2 eV": 4.9, "3 eV": 14, "5 eV": 4.2}, "colour_CIELAB": {"L*": 63, "a*": 0, "b*": -11, "C*": 11}, "sunlight_absorbed_by_an_opaque_piece_percent": 67, "daylight_through_a_10_nm_film_percent": 50, "width_of_hyperbolic_range_eV": 0.0, "absorption_of_a_small_sphere_in_water_um2_per_um3": {"400 to 700 nm": 8.0, "700 to 1350 nm": 3.8}, "mean_interband_ε2_from_800_to_2500_nm": 8.0}, "ground_state": {"method": "r²SCAN+rVV10", "program": "dft", "energy_above_hull_meV_per_atom": 0, "magnetic_order": "none"}, "notes_on_the_results": {"notes": ["In this method it is a semimetal, whose few free carriers depend on how the Fermi level is smeared. Their plasma energy comes out about 0.8 eV (1.0 across c and 0.1 along c), which is too rough to count as a value, and the plasmon gets none either.", "Up to 8 eV, the mean ε₂ of the transitions between bands has local peaks of 15 at 2.8 eV and 4.1 at 7.1 eV. It is already over 1 at 0.3 eV, the lowest energy that is looked at, so no onset is given.", "At 633 nm, by axis, ε is 9.7 + 7.4i across c and 6.8 + 0.12i along c. Depending on the polarisation, it reflects 33% across c and 20% along c, a contrast of 13 points.", "The absorption of a small sphere of it in water has no strong, clear peak between 0.5 and 5 eV, but rises to 86 μm² per μm³ by 5 eV. The sphere's plasmon needs ε₁ near −3.5 and a small ε₂.", "From 3.25 eV to 7.29 eV, ε₁ is negative for one polarisation and positive for another, and that is the widest of several such stretches. But to count as hyperbolic it has to be larger in size than ε₂ in both, and no such range is 0.05 eV wide. Within that stretch it comes nearest at 4.04 eV, where ε is −5.7 + 7.4i across c and 4.8 + 2.2i along c.", "The remaining notes are on the crystal's structure and ground state.", "Learned potentials relaxed some other structures of this formula and put them higher, and DFT didn't calculate them, so one may still be lower.", "The ground state's bands, in r²SCAN+rVV10, touch or overlap only slightly, and that functional can close a real gap.", "Spin–orbit coupling takes the ground state's density of states at the Fermi level from 0.03 to 0.01 per eV per atom."]}, "run_times": {"this_property": ["r²SCAN+rVV10 single point with independent-particle optics (6 atoms, 500 k-points, 48 empty bands): 11 min on 4 vCPUs (AMD EPYC)."]}}